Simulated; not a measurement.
{"formula": "AgCu2F6", "space_group": "C2/m", "property": "Bader charges", "method": {"name": "r²SCAN+U (U = 3 eV on Cu), with Bader's analysis of the density", "program": "our DFT code", "known_error": "In our tests on over 100 crystals, our DFT code's and VASP's mean charges of an element differed by 0.01 e in the median, and by about 0.3 e at most, in perchlorates, where our DFT code's match a calculation with all the electrons."}, "notes": ["A Bader charge is not an oxidation state: in a salt it's usually smaller, and in an alloy it also counts how the atoms share the space.", "Our own script averages the atoms' charges, and gives any maximum of the density on a bond between two like atoms of a non-metal or metalloid to those atoms.", "The remaining notes are on the crystal's structure and ground state.", "r²SCAN+U can choose the wrong magnetic order, or give one to a crystal that really has none.", "Where Cu is beyond divalent, the gap and the moments can be false: r²SCAN with a U gave both to LaCuO₃, whose films are paramagnetic metals (Wang et al., arXiv:2504.07369, 2025).", "With a U, an order of the d orbitals can distort a crystal far more than it really does."], "caution": "The crystal's structure or ground state is in some doubt; see the notes after the results.", "structure": {"cell": {"a": 5.717, "b": 8.528, "c": 4.704, "beta": 90.84}, "sites": [["Ag", "2a", 0, 0, 0], ["Cu", "4h", 0, 0.3312, 0.5], ["F", "4i", 0.3774, 0, 0.7222], ["F", "8j", 0.1446, 0.1755, 0.2693]], "relaxed_in": "r²SCAN+U (U = 3 eV on Cu)", "starting_structure": "a calculated one from the Alexandria database"}, "values": {"mean_charges_e": {"Ag": 1.3, "Cu": 1.44, "F": -0.7}, "mean_basin_volumes_Å3": {"Ag": 15.7, "Cu": 9.0, "F": 13.5}}, "ground_state": {"method": "r²SCAN+U", "program": "our DFT code", "energy_above_hull_meV_per_atom": 21, "magnetic_order": "antiferromagnetic"}, "notes_on_the_results": {"notes": ["The remaining notes are on the crystal's structure and ground state.", "The crystal's relaxation began in space group P-31m with 9 atoms in the primitive cell, and didn't keep that symmetry.", "The crystal has moments on Ag, which has no U, and in our tests on such compounds the gap in r²SCAN+U was typically a third of HSE06's."]}, "run_times": {"this_property": ["Our DFT code, r²SCAN+U single point with Bader charges (18 atoms, 192 k-points, spin-polarised): 37 s on 16 vCPUs (AMD EPYC)."]}}